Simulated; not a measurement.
{"series": "A molecule breaks one of a surface atom's bonds (the etchant: H₂O; the proton's relay: H₂O; the surface: Si(110), with one H on each top Si atom; the site: 1; the atom's end groups: (OH); the atom's bonds to the solid: 3; the kind of bond: one to the solid)", "what_changes": "the bond", "about": "These values are gathered from the members' own records, and the series may have further members that aren't given here. A pair of members is compared in the methods that have both. The methods disagree on it if two put it in opposite orders, each by more than any stated margin, and it's otherwise too close to tell if one is within that margin. Signs are counted likewise. A percentage is null where the mean size is within the margin. Agreement between methods doesn't show that they're right.", "quantities": [{"quantity": "the barrier from the lowest earlier minimum on the surface to the saddle, in eV", "methods_and_checks": ["Plane-wave PAW DFT on slabs in VASP 6.6.1, with no zero-point terms. A learned potential proposed the structures, r²SCAN+rVV10 converged them, and any other method is a single point on those. Where 17 saddles from the same search were set against experiments, mostly for small molecules on silicon and metals, r²SCAN+rVV10's energy from the gas was off by 0.38 eV on average (70% of their mean size), and too low in 16. Against seven measured activation energies of eliminations from silanes, halodisilanes and germanes in the gas, r²SCAN+rVV10 with zero-point terms was off by 0.18 eV on average (8%), and missed our mark on the changes between like reactions (0.28 eV off, or about 100% of their mean size). On those molecules ωB97M-V (7%) and CCSD(T) (5%) met our marks. The highest step of one atom's removal didn't predict the measured activation energies of eight whole etches of Si and SiO₂, and missed our mark. Three of those, all by halogens or their atoms, had a stage for which no path to a stable product was found, and the other five were off by 0.8 eV on average (about 80%). These checks, and any counts of repeated searches, are from calculations in our DFT code, another code. The quickest 26 of 28 steps that were searched afresh in both codes had the same sort of outcome, though in one a search found only a part of the path. Their r²SCAN+rVV10 barriers and other energies differed by a mean 0.018 eV (under 2%), and by at most 0.05 eV but for two reaction energies (0.13 and 0.28 eV), whose searches probably found different products. The other 2 weren't compared. RPBE has no dispersion term, so can put a state that dispersion binds, as it does a large adsorbed molecule, far too high. The methods' agreement is therefore also counted without it. A value “on a cluster” is a hybrid's on the slab, corrected to the named method on a cluster that is cut from it, and so isn't independent of that hybrid's."], "members": [{"member": "to *Si (a back bond)", "note": "Its own record lists a doubt.", "r²SCAN+rVV10": 1.72, "CCSD(T) on a cluster": 1.88, "HSE06-D3(BJ)": 1.72, "rev-vdW-DF2": 1.67, "RPBE": 2.0, "ωB97M-V on a cluster": 1.73}, {"member": "to *SiH (a chain bond)", "note": "Its own record lists a doubt.", "r²SCAN+rVV10": 2.31, "CCSD(T) on a cluster": 2.67, "HSE06-D3(BJ)": 2.47, "rev-vdW-DF2": 2.26, "RPBE": 2.82, "ωB97M-V on a cluster": 2.52}], "agreement": {"margin": 0.03, "all methods but CCSD(T) on a cluster and RPBE and ωB97M-V on a cluster": {"on_each_member's_sign": {"agree": 2, "disagree": 0}, "on_each_pair's_order": {"agree": 1, "disagree": 0}}, "all methods": {"on_each_member's_sign": {"agree": 2, "disagree": 0}, "on_each_pair's_order": {"agree": 1, "disagree": 0}}, "HSE06-D3(BJ) against r²SCAN+rVV10": {"on_each_member's_sign": {"agree": 2, "disagree": 0}, "on_each_pair's_order": {"agree": 1, "disagree": 0}, "mean_difference": 0.08, "mean_absolute_difference_as_percent_of_the_mean_size": 4.0, "mean_absolute_difference_in_changes_between_members_as_percent_of_their_mean_size": 27.1}, "rev-vdW-DF2 against r²SCAN+rVV10": {"on_each_member's_sign": {"agree": 2, "disagree": 0}, "on_each_pair's_order": {"agree": 1, "disagree": 0}, "mean_difference": -0.05, "mean_absolute_difference_as_percent_of_the_mean_size": 2.5, "mean_absolute_difference_in_changes_between_members_as_percent_of_their_mean_size": 0.0}, "CCSD(T) on a cluster against r²SCAN+rVV10": {"on_each_member's_sign": {"agree": 2, "disagree": 0}, "on_each_pair's_order": {"agree": 1, "disagree": 0}, "mean_difference": 0.26, "mean_absolute_difference_as_percent_of_the_mean_size": 12.9, "mean_absolute_difference_in_changes_between_members_as_percent_of_their_mean_size": 33.9}, "RPBE against r²SCAN+rVV10": {"on_each_member's_sign": {"agree": 2, "disagree": 0}, "on_each_pair's_order": {"agree": 1, "disagree": 0}, "mean_difference": 0.395, "mean_absolute_difference_as_percent_of_the_mean_size": 19.6, "mean_absolute_difference_in_changes_between_members_as_percent_of_their_mean_size": 39.0}, "ωB97M-V on a cluster against r²SCAN+rVV10": {"on_each_member's_sign": {"agree": 2, "disagree": 0}, "on_each_pair's_order": {"agree": 1, "disagree": 0}, "mean_difference": 0.11, "mean_absolute_difference_as_percent_of_the_mean_size": 5.5, "mean_absolute_difference_in_changes_between_members_as_percent_of_their_mean_size": 33.9}}}, {"quantity": "the largest rise on the whole way from the reactants to the products, any desorption included, in eV", "methods_and_checks": ["Plane-wave PAW DFT on slabs in VASP 6.6.1, with no zero-point terms. A learned potential proposed the structures, r²SCAN+rVV10 converged them, and any other method is a single point on those. Where 17 saddles from the same search were set against experiments, mostly for small molecules on silicon and metals, r²SCAN+rVV10's energy from the gas was off by 0.38 eV on average (70% of their mean size), and too low in 16. Against seven measured activation energies of eliminations from silanes, halodisilanes and germanes in the gas, r²SCAN+rVV10 with zero-point terms was off by 0.18 eV on average (8%), and missed our mark on the changes between like reactions (0.28 eV off, or about 100% of their mean size). On those molecules ωB97M-V (7%) and CCSD(T) (5%) met our marks. The highest step of one atom's removal didn't predict the measured activation energies of eight whole etches of Si and SiO₂, and missed our mark. Three of those, all by halogens or their atoms, had a stage for which no path to a stable product was found, and the other five were off by 0.8 eV on average (about 80%). These checks, and any counts of repeated searches, are from calculations in our DFT code, another code. The quickest 26 of 28 steps that were searched afresh in both codes had the same sort of outcome, though in one a search found only a part of the path. Their r²SCAN+rVV10 barriers and other energies differed by a mean 0.018 eV (under 2%), and by at most 0.05 eV but for two reaction energies (0.13 and 0.28 eV), whose searches probably found different products. The other 2 weren't compared. RPBE has no dispersion term, so can put a state that dispersion binds, as it does a large adsorbed molecule, far too high. The methods' agreement is therefore also counted without it. A value “on a cluster” is a hybrid's on the slab, corrected to the named method on a cluster that is cut from it, and so isn't independent of that hybrid's."], "members": [{"member": "to *Si (a back bond)", "note": "Its own record lists a doubt.", "r²SCAN+rVV10": 1.72, "CCSD(T) on a cluster": 1.88, "HSE06-D3(BJ)": 1.72, "rev-vdW-DF2": 1.67, "RPBE": 2.0, "ωB97M-V on a cluster": 1.73}, {"member": "to *SiH (a chain bond)", "note": "Its own record lists a doubt.", "r²SCAN+rVV10": 2.31, "CCSD(T) on a cluster": 2.67, "HSE06-D3(BJ)": 2.47, "rev-vdW-DF2": 2.26, "RPBE": 2.82, "ωB97M-V on a cluster": 2.52}], "agreement": {"margin": 0.03, "all methods but CCSD(T) on a cluster and RPBE and ωB97M-V on a cluster": {"on_each_member's_sign": {"agree": 2, "disagree": 0}, "on_each_pair's_order": {"agree": 1, "disagree": 0}}, "all methods": {"on_each_member's_sign": {"agree": 2, "disagree": 0}, "on_each_pair's_order": {"agree": 1, "disagree": 0}}, "HSE06-D3(BJ) against r²SCAN+rVV10": {"on_each_member's_sign": {"agree": 2, "disagree": 0}, "on_each_pair's_order": {"agree": 1, "disagree": 0}, "mean_difference": 0.08, "mean_absolute_difference_as_percent_of_the_mean_size": 4.0, "mean_absolute_difference_in_changes_between_members_as_percent_of_their_mean_size": 27.1}, "rev-vdW-DF2 against r²SCAN+rVV10": {"on_each_member's_sign": {"agree": 2, "disagree": 0}, "on_each_pair's_order": {"agree": 1, "disagree": 0}, "mean_difference": -0.05, "mean_absolute_difference_as_percent_of_the_mean_size": 2.5, "mean_absolute_difference_in_changes_between_members_as_percent_of_their_mean_size": 0.0}, "CCSD(T) on a cluster against r²SCAN+rVV10": {"on_each_member's_sign": {"agree": 2, "disagree": 0}, "on_each_pair's_order": {"agree": 1, "disagree": 0}, "mean_difference": 0.26, "mean_absolute_difference_as_percent_of_the_mean_size": 12.9, "mean_absolute_difference_in_changes_between_members_as_percent_of_their_mean_size": 33.9}, "RPBE against r²SCAN+rVV10": {"on_each_member's_sign": {"agree": 2, "disagree": 0}, "on_each_pair's_order": {"agree": 1, "disagree": 0}, "mean_difference": 0.395, "mean_absolute_difference_as_percent_of_the_mean_size": 19.6, "mean_absolute_difference_in_changes_between_members_as_percent_of_their_mean_size": 39.0}, "ωB97M-V on a cluster against r²SCAN+rVV10": {"on_each_member's_sign": {"agree": 2, "disagree": 0}, "on_each_pair's_order": {"agree": 1, "disagree": 0}, "mean_difference": 0.11, "mean_absolute_difference_as_percent_of_the_mean_size": 5.5, "mean_absolute_difference_in_changes_between_members_as_percent_of_their_mean_size": 33.9}}}, {"quantity": "the saddle's energy from the gas, in eV", "methods_and_checks": ["Plane-wave PAW DFT on slabs in VASP 6.6.1, with no zero-point terms. A learned potential proposed the structures, r²SCAN+rVV10 converged them, and any other method is a single point on those. Where 17 saddles from the same search were set against experiments, mostly for small molecules on silicon and metals, r²SCAN+rVV10's energy from the gas was off by 0.38 eV on average (70% of their mean size), and too low in 16. Against seven measured activation energies of eliminations from silanes, halodisilanes and germanes in the gas, r²SCAN+rVV10 with zero-point terms was off by 0.18 eV on average (8%), and missed our mark on the changes between like reactions (0.28 eV off, or about 100% of their mean size). On those molecules ωB97M-V (7%) and CCSD(T) (5%) met our marks. The highest step of one atom's removal didn't predict the measured activation energies of eight whole etches of Si and SiO₂, and missed our mark. Three of those, all by halogens or their atoms, had a stage for which no path to a stable product was found, and the other five were off by 0.8 eV on average (about 80%). These checks, and any counts of repeated searches, are from calculations in our DFT code, another code. The quickest 26 of 28 steps that were searched afresh in both codes had the same sort of outcome, though in one a search found only a part of the path. Their r²SCAN+rVV10 barriers and other energies differed by a mean 0.018 eV (under 2%), and by at most 0.05 eV but for two reaction energies (0.13 and 0.28 eV), whose searches probably found different products. The other 2 weren't compared. RPBE has no dispersion term, so can put a state that dispersion binds, as it does a large adsorbed molecule, far too high. The methods' agreement is therefore also counted without it. A value “on a cluster” is a hybrid's on the slab, corrected to the named method on a cluster that is cut from it, and so isn't independent of that hybrid's."], "members": [{"member": "to *Si (a back bond)", "note": "Its own record lists a doubt.", "r²SCAN+rVV10": 0.86, "CCSD(T) on a cluster": 1.18, "HSE06-D3(BJ)": 0.95, "rev-vdW-DF2": 0.89, "RPBE": 1.74, "ωB97M-V on a cluster": 0.99}, {"member": "to *SiH (a chain bond)", "note": "Its own record lists a doubt.", "r²SCAN+rVV10": 1.44, "CCSD(T) on a cluster": 1.95, "HSE06-D3(BJ)": 1.67, "rev-vdW-DF2": 1.46, "RPBE": 2.47, "ωB97M-V on a cluster": 1.77}], "agreement": {"margin": 0.03, "all methods but CCSD(T) on a cluster and RPBE and ωB97M-V on a cluster": {"on_each_member's_sign": {"agree": 2, "disagree": 0}, "on_each_pair's_order": {"agree": 1, "disagree": 0}}, "all methods": {"on_each_member's_sign": {"agree": 2, "disagree": 0}, "on_each_pair's_order": {"agree": 1, "disagree": 0}}, "HSE06-D3(BJ) against r²SCAN+rVV10": {"on_each_member's_sign": {"agree": 2, "disagree": 0}, "on_each_pair's_order": {"agree": 1, "disagree": 0}, "mean_difference": 0.16, "mean_absolute_difference_as_percent_of_the_mean_size": 13.9, "mean_absolute_difference_in_changes_between_members_as_percent_of_their_mean_size": 24.1}, "rev-vdW-DF2 against r²SCAN+rVV10": {"on_each_member's_sign": {"agree": 2, "disagree": 0}, "on_each_pair's_order": {"agree": 1, "disagree": 0}, "mean_difference": 0.025, "mean_absolute_difference_as_percent_of_the_mean_size": 2.2, "mean_absolute_difference_in_changes_between_members_as_percent_of_their_mean_size": 1.7}, "CCSD(T) on a cluster against r²SCAN+rVV10": {"on_each_member's_sign": {"agree": 2, "disagree": 0}, "on_each_pair's_order": {"agree": 1, "disagree": 0}, "mean_difference": 0.415, "mean_absolute_difference_as_percent_of_the_mean_size": 36.1, "mean_absolute_difference_in_changes_between_members_as_percent_of_their_mean_size": 32.8}, "RPBE against r²SCAN+rVV10": {"on_each_member's_sign": {"agree": 2, "disagree": 0}, "on_each_pair's_order": {"agree": 1, "disagree": 0}, "mean_difference": 0.955, "mean_absolute_difference_as_percent_of_the_mean_size": 83.0, "mean_absolute_difference_in_changes_between_members_as_percent_of_their_mean_size": 25.9}, "ωB97M-V on a cluster against r²SCAN+rVV10": {"on_each_member's_sign": {"agree": 2, "disagree": 0}, "on_each_pair's_order": {"agree": 1, "disagree": 0}, "mean_difference": 0.23, "mean_absolute_difference_as_percent_of_the_mean_size": 20.0, "mean_absolute_difference_in_changes_between_members_as_percent_of_their_mean_size": 34.5}}}, {"quantity": "the adsorption energy, in eV", "methods_and_checks": ["Plane-wave PAW DFT on slabs in VASP 6.6.1, with no zero-point terms. A learned potential proposed the structures, r²SCAN+rVV10 converged them, and any other method is a single point on those. Where 17 saddles from the same search were set against experiments, mostly for small molecules on silicon and metals, r²SCAN+rVV10's energy from the gas was off by 0.38 eV on average (70% of their mean size), and too low in 16. Against seven measured activation energies of eliminations from silanes, halodisilanes and germanes in the gas, r²SCAN+rVV10 with zero-point terms was off by 0.18 eV on average (8%), and missed our mark on the changes between like reactions (0.28 eV off, or about 100% of their mean size). On those molecules ωB97M-V (7%) and CCSD(T) (5%) met our marks. The highest step of one atom's removal didn't predict the measured activation energies of eight whole etches of Si and SiO₂, and missed our mark. Three of those, all by halogens or their atoms, had a stage for which no path to a stable product was found, and the other five were off by 0.8 eV on average (about 80%). These checks, and any counts of repeated searches, are from calculations in our DFT code, another code. The quickest 26 of 28 steps that were searched afresh in both codes had the same sort of outcome, though in one a search found only a part of the path. Their r²SCAN+rVV10 barriers and other energies differed by a mean 0.018 eV (under 2%), and by at most 0.05 eV but for two reaction energies (0.13 and 0.28 eV), whose searches probably found different products. The other 2 weren't compared. RPBE has no dispersion term, so can put a state that dispersion binds, as it does a large adsorbed molecule, far too high. The methods' agreement is therefore also counted without it. A value “on a cluster” is a hybrid's on the slab, corrected to the named method on a cluster that is cut from it, and so isn't independent of that hybrid's."], "members": [{"member": "to *Si (a back bond)", "note": "Its own record lists a doubt.", "r²SCAN+rVV10": -0.86, "CCSD(T) on a cluster": -0.71, "HSE06-D3(BJ)": -0.77, "rev-vdW-DF2": -0.78, "RPBE": -0.26, "ωB97M-V on a cluster": -0.74}, {"member": "to *SiH (a chain bond)", "note": "Its own record lists a doubt.", "r²SCAN+rVV10": -0.87, "CCSD(T) on a cluster": -0.72, "HSE06-D3(BJ)": -0.8, "rev-vdW-DF2": -0.8, "RPBE": -0.35, "ωB97M-V on a cluster": -0.76}], "agreement": {"margin": 0.03, "all methods but CCSD(T) on a cluster and RPBE and ωB97M-V on a cluster": {"on_each_member's_sign": {"agree": 2, "disagree": 0}, "on_each_pair's_order": {"agree": 0, "disagree": 0, "too_close_to_tell": 1}}, "all methods": {"on_each_member's_sign": {"agree": 2, "disagree": 0}, "on_each_pair's_order": {"agree": 0, "disagree": 0, "too_close_to_tell": 1}}, "HSE06-D3(BJ) against r²SCAN+rVV10": {"on_each_member's_sign": {"agree": 2, "disagree": 0}, "on_each_pair's_order": {"agree": 0, "disagree": 0, "too_close_to_tell": 1}, "mean_difference": 0.08, "mean_absolute_difference_as_percent_of_the_mean_size": 9.2, "mean_absolute_difference_in_changes_between_members_as_percent_of_their_mean_size": null}, "rev-vdW-DF2 against r²SCAN+rVV10": {"on_each_member's_sign": {"agree": 2, "disagree": 0}, "on_each_pair's_order": {"agree": 0, "disagree": 0, "too_close_to_tell": 1}, "mean_difference": 0.075, "mean_absolute_difference_as_percent_of_the_mean_size": 8.7, "mean_absolute_difference_in_changes_between_members_as_percent_of_their_mean_size": null}, "CCSD(T) on a cluster against r²SCAN+rVV10": {"on_each_member's_sign": {"agree": 2, "disagree": 0}, "on_each_pair's_order": {"agree": 0, "disagree": 0, "too_close_to_tell": 1}, "mean_difference": 0.15, "mean_absolute_difference_as_percent_of_the_mean_size": 17.3, "mean_absolute_difference_in_changes_between_members_as_percent_of_their_mean_size": null}, "RPBE against r²SCAN+rVV10": {"on_each_member's_sign": {"agree": 2, "disagree": 0}, "on_each_pair's_order": {"agree": 0, "disagree": 0, "too_close_to_tell": 1}, "mean_difference": 0.56, "mean_absolute_difference_as_percent_of_the_mean_size": 64.7, "mean_absolute_difference_in_changes_between_members_as_percent_of_their_mean_size": null}, "ωB97M-V on a cluster against r²SCAN+rVV10": {"on_each_member's_sign": {"agree": 2, "disagree": 0}, "on_each_pair's_order": {"agree": 0, "disagree": 0, "too_close_to_tell": 1}, "mean_difference": 0.115, "mean_absolute_difference_as_percent_of_the_mean_size": 13.3, "mean_absolute_difference_in_changes_between_members_as_percent_of_their_mean_size": null}}}, {"quantity": "the reaction energy, in eV", "methods_and_checks": ["Plane-wave PAW DFT on slabs in VASP 6.6.1, with no zero-point terms. A learned potential proposed the structures, r²SCAN+rVV10 converged them, and any other method is a single point on those. Where 17 saddles from the same search were set against experiments, mostly for small molecules on silicon and metals, r²SCAN+rVV10's energy from the gas was off by 0.38 eV on average (70% of their mean size), and too low in 16. Against seven measured activation energies of eliminations from silanes, halodisilanes and germanes in the gas, r²SCAN+rVV10 with zero-point terms was off by 0.18 eV on average (8%), and missed our mark on the changes between like reactions (0.28 eV off, or about 100% of their mean size). On those molecules ωB97M-V (7%) and CCSD(T) (5%) met our marks. The highest step of one atom's removal didn't predict the measured activation energies of eight whole etches of Si and SiO₂, and missed our mark. Three of those, all by halogens or their atoms, had a stage for which no path to a stable product was found, and the other five were off by 0.8 eV on average (about 80%). These checks, and any counts of repeated searches, are from calculations in our DFT code, another code. The quickest 26 of 28 steps that were searched afresh in both codes had the same sort of outcome, though in one a search found only a part of the path. Their r²SCAN+rVV10 barriers and other energies differed by a mean 0.018 eV (under 2%), and by at most 0.05 eV but for two reaction energies (0.13 and 0.28 eV), whose searches probably found different products. The other 2 weren't compared. RPBE has no dispersion term, so can put a state that dispersion binds, as it does a large adsorbed molecule, far too high. The methods' agreement is therefore also counted without it. A value “on a cluster” is a hybrid's on the slab, corrected to the named method on a cluster that is cut from it, and so isn't independent of that hybrid's."], "members": [{"member": "to *Si (a back bond)", "note": "Its own record lists a doubt.", "r²SCAN+rVV10": -0.53, "CCSD(T) on a cluster": -0.46, "HSE06-D3(BJ)": -0.33, "rev-vdW-DF2": -0.44, "RPBE": -0.16, "ωB97M-V on a cluster": -0.54}, {"member": "to *SiH (a chain bond)", "note": "Its own record lists a doubt.", "r²SCAN+rVV10": 0.1, "CCSD(T) on a cluster": 0.14, "HSE06-D3(BJ)": 0.23, "rev-vdW-DF2": 0.21, "RPBE": 0.84, "ωB97M-V on a cluster": 0.04}], "agreement": {"margin": 0.03, "all methods but CCSD(T) on a cluster and RPBE and ωB97M-V on a cluster": {"on_each_member's_sign": {"agree": 2, "disagree": 0}, "on_each_pair's_order": {"agree": 1, "disagree": 0}}, "all methods": {"on_each_member's_sign": {"agree": 2, "disagree": 0}, "on_each_pair's_order": {"agree": 1, "disagree": 0}}, "HSE06-D3(BJ) against r²SCAN+rVV10": {"on_each_member's_sign": {"agree": 2, "disagree": 0}, "on_each_pair's_order": {"agree": 1, "disagree": 0}, "mean_difference": 0.165, "mean_absolute_difference_as_percent_of_the_mean_size": 52.4, "mean_absolute_difference_in_changes_between_members_as_percent_of_their_mean_size": 11.1}, "rev-vdW-DF2 against r²SCAN+rVV10": {"on_each_member's_sign": {"agree": 2, "disagree": 0}, "on_each_pair's_order": {"agree": 1, "disagree": 0}, "mean_difference": 0.1, "mean_absolute_difference_as_percent_of_the_mean_size": 31.7, "mean_absolute_difference_in_changes_between_members_as_percent_of_their_mean_size": 3.2}, "CCSD(T) on a cluster against r²SCAN+rVV10": {"on_each_member's_sign": {"agree": 2, "disagree": 0}, "on_each_pair's_order": {"agree": 1, "disagree": 0}, "mean_difference": 0.055, "mean_absolute_difference_as_percent_of_the_mean_size": 17.5, "mean_absolute_difference_in_changes_between_members_as_percent_of_their_mean_size": 4.8}, "RPBE against r²SCAN+rVV10": {"on_each_member's_sign": {"agree": 2, "disagree": 0}, "on_each_pair's_order": {"agree": 1, "disagree": 0}, "mean_difference": 0.555, "mean_absolute_difference_as_percent_of_the_mean_size": 176.2, "mean_absolute_difference_in_changes_between_members_as_percent_of_their_mean_size": 58.7}, "ωB97M-V on a cluster against r²SCAN+rVV10": {"on_each_member's_sign": {"agree": 2, "disagree": 0}, "on_each_pair's_order": {"agree": 1, "disagree": 0}, "mean_difference": -0.035, "mean_absolute_difference_as_percent_of_the_mean_size": 11.1, "mean_absolute_difference_in_changes_between_members_as_percent_of_their_mean_size": 7.9}}}]}